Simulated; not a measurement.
{"formula": "Y2Cu2O5", "space_group": "C2/m", "property": "magnetic ordering temperature, exchange couplings and magnons", "method": {"name": "r²SCAN linear response, with a classical Monte Carlo", "program": "The DFT code and UppASD 6.0.2"}, "notes": ["The spins are turned slightly, with all the electrons free to relax, and the energy is mapped on E = −Σ J e·e over pairs of unit vectors, so a positive J favours parallel spins.", "The response leaves out the U with which the crystal was relaxed.", "The Curie–Weiss temperature is much rougher than an ordering temperature, and can have the wrong sign where couplings compete.", "A coupling's neighbours are the number of such pairs that an atom of its first site has, on average.", "With the same couplings, quantum spins S would have mean-field and Curie–Weiss temperatures (S + 1)/S times as large as these classical ones.", "The remaining notes are on the crystal's structure and ground state.", "In our tests on ten oxides and oxychlorides of divalent Cu, the gap in r²SCAN with a U missed measured ones by 0.4 eV on average, and was from 1.0 too narrow to 0.4 too wide.", "r²SCAN+U can choose the wrong magnetic order, or give one to a crystal that really has none."], "caution": "Some of these results are doubtful; see the notes after them.", "structure": {"cell": {"a": 12.291, "b": 3.897, "c": 4.915, "beta": 111.65}, "sites": [["Y", "4i", 0.382, 0, 0.0991], ["Cu", "4i", 0.1053, 0, 0.3983], ["O", "2a", 0, 0, 0], ["O", "4i", 0.1903, 0, 0.8052], ["O", "4i", 0.4092, 0, 0.6243]], "relaxed_in": "r²SCAN+U (U = 3 eV on Cu)", "starting_structure": "a calculated one from the Alexandria database"}, "values": {"neel_temperature_K": 121, "mean_field_temperature_K": 424, "curie_weiss_temperature_K": -304, "model_keeps_the_order": true, "magnon_bandwidth_meV": 371, "fastest_magnon_speed_km_per_s": 170, "mean_spins_with_what_they_induce_μB": {"Cu": 0.66}, "chief_couplings": [{"pair": "Cu–Cu", "distance_Å": 3.1, "neighbours": 1, "spins": "opposed", "J_meV": -1.5}, {"pair": "Cu–Cu", "distance_Å": 3.81, "neighbours": 1, "spins": "opposed", "J_meV": -16.1}, {"pair": "Cu–Cu", "distance_Å": 3.85, "neighbours": 2, "spins": "half opposed", "J_meV": -0.09}, {"pair": "Cu–Cu", "distance_Å": 3.9, "neighbours": 2, "spins": "opposed", "J_meV": -34.9}, {"pair": "Cu–Cu", "distance_Å": 5.45, "neighbours": 2, "spins": "parallel", "J_meV": 8.8}, {"pair": "Cu–Cu", "distance_Å": 7.79, "neighbours": 2, "spins": "parallel", "J_meV": -1.8}, {"pair": "Cu–Cu", "distance_Å": 8.68, "neighbours": 2, "spins": "opposed", "J_meV": -3.7}]}, "ground_state": {"method": "r²SCAN+U", "program": "dft", "energy_above_hull_meV_per_atom": 69, "magnetic_order": "antiferromagnetic"}, "notes_on_the_results": {"notes": ["In this calculation it is an insulator.", "All of one atom's couplings add up to: Cu +110 meV. In such a sum each counts as positive where it favours this order. The model fades them out between 7 and 14 Å, and each sum is of the faded ones, though the chief couplings are given whole. In the model, parallel spins lie 94 meV per spin above this order, with the structure held.", "In the model this order is stable against every small turn, so no spiral, canting or other order lies lower.", "In one direction its order has next to no stiffness, since its layers or chains are hardly coupled or since couplings cancel, and a lone layer or chain of such spins never quite orders. So the Monte Carlo's figure is only an estimate: the temperature at which the order spreads across the finite sample that was simulated, or across one of its layers. Whether and where the real crystal orders would depend on its anisotropy and on quantum fluctuations, which are left out.", "The magnons are from linear spin-wave theory without anisotropy. The long waves' speed in the slowest direction couldn't be settled.", "The response is on a k-mesh of 140 points, with a smearing of 0.05 eV.", "On Cu, r²SCAN's magnons are probably too high, as Sr₂CuO₂Cl₂'s are by nearly half.", "The remaining notes are on the crystal's structure and ground state.", "Another structure of this formula, a measured one (COD 1539599) in space group Pna2_1, lies 49 meV per atom below the crystal."]}, "run_times": {"this_property": ["r²SCAN single point (18 atoms, 72 k-points, spin-polarised, light settings): 16 s on 16 vCPUs (AMD EPYC).", "r²SCAN single point with exchange couplings (18 atoms, 140 k-points, spin-polarised): 8.4 min on 16 vCPUs (Intel Xeon).", "UppASD, classical Heisenberg Monte Carlo temperature scan with the model's ground state and spin waves (4 spins and 418 couplings per cell, supercells of some thousands of spins): 4.7 min on 2 vCPUs (AMD EPYC).", "Together these used 2.5 vCPU-hours."]}}